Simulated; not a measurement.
{"material": "amorphous InTaO₄ on monolayer MoS₂", "family": "amorphous insulators on monolayer channels", "design": {"channel": "MoS2", "host": "In", "guest": "Ta", "share": 0.5, "nitrogen": 0}, "what": "one cell of amorphous InTaO₄", "formula": "In18Ta18O72", "method": "Quenched from the melt with the learned potential PET-MAD, which also gave the vibrations, and relaxed with its cell in r²SCAN (our DFT code). The gap with vibrations is from one snapshot, so its difference from the gap at rest is noisy. A gap is at Γ. It passes over one filled level for every 20 anions, and up to as many empty ones that are spread over fewer than ten atoms. The optical permittivity is from r²SCAN in VASP.", "check_against_measurements": {"summary": "This method failed its check, against 20 barriers for holes by photoemission on MoS₂ and WS₂ of one or more layers. A change of insulator was 1.31 eV off (root mean square), where 0.5 was allowed and predicting no change gives 1.28. The values were 1.0 eV off, and the worst, one each of TiO₂ and ZnO, 2.5 eV. Three changes of channel on silica were 0.95 eV off, against 0.57. Six conduction edges by internal photoemission were from 0.4 eV too low to 1.4 eV too high. These figures are from before hydrogen was tethered to the anions in the melt. The channel's gap, which the barrier for electrons subtracts, is unchecked, as are the density, the permittivity and the bonds.", "properties": {}}, "caveats": ["By our own rule, a cell is partly crystallised if its cations' strongest Bragg peak is over half a perfect crystal's. Glassy ones have 0.15 to 0.4 of it, and some lie between.", "The hybrid's gaps of these glasses can miss those of real films by about 2 eV either way. Silica's is 9.9 eV against a measured 8.9 (Afanas'ev and Stesmans, 2000)."], "quench_ps": 14.7, "partly_crystallised": false, "density_g_cm3": 7.608, "optical_permittivity_zz": 4.269, "gap_ev": {"r2scan": 3.341, "hse06": 4.382, "dielectric_dependent_pbe0": 4.98, "dielectric_dependent_pbe0_with_vibrations": 4.843}, "cations": {"In": {"anions_around": 5.556, "median_bond_angstrom": 2.143}, "Ta": {"anions_around": 6.111, "median_bond_angstrom": 2.007}}, "largest_force_left_ev_angstrom": 0.038, "structure_from_learned_potential": {"lattice_angstrom": [[11.397, 0.0, 0.0], [0.0, 11.397, 0.0], [0.0, 0.0, 11.397]], "sites_fractional": [["In", 0.2454, 0.7597, 0.6969], ["O", 0.1344, 0.2649, 0.2127], ["O", 0.8313, 0.2078, 0.5316], ["In", 0.7875, 0.3267, 0.154], ["O", 0.4203, 0.137, 0.2156], ["O", 0.2111, 0.594, 0.4497], ["O", 0.083, 0.087, 0.7695], ["Ta", 0.3387, 0.9718, 0.2089], ["O", 0.6053, 0.2848, 0.1243], ["O", 0.1171, 0.5252, 0.2001], ["O", 0.2666, 0.8342, 0.2816], ["O", 0.6086, 0.5593, 0.1583], ["O", 0.7218, 0.4357, 0.5964], ["O", 0.0865, 0.9962, 0.5674], ["Ta", 0.8241, 0.1928, 0.7115], ["In", 0.0161, 0.4623, 0.7981], ["Ta", 0.5193, 0.5004, 0.2889], ["O", 0.8385, 0.6734, 0.5398], ["In", 0.2493, 0.6469, 0.2739], ["Ta", 0.5248, 0.2924, 0.9736], ["O", 0.7651, 0.7084, 0.9789], ["In", 0.3118, 0.2966, 0.2392], ["Ta", 0.7388, 0.5974, 0.6608], ["O", 0.4837, 0.0107, 0.6795], ["O", 0.3083, 0.9491, 0.0372], ["O", 0.8253, 0.1509, 0.8807], ["O", 0.6538, 0.0618, 0.2317], ["Ta", 0.8864, 0.0547, 0.0002], ["O", 0.7172, 0.9627, 0.7735], ["O", 0.4323, 0.6268, 0.3529], ["O", 0.9534, 0.1955, 0.3387], ["O", 0.3517, 0.7457, 0.8356], ["In", 0.1902, 0.0238, 0.9236], ["In", 0.2359, 0.524, 0.0383], ["O", 0.8981, 0.0459, 0.6577], ["Ta", 0.2625, 0.4658, 0.5548], ["O", 0.7532, 0.94, 0.0069], ["O", 0.0529, 0.754, 0.3772], ["O", 0.0861, 0.7835, 0.6155], ["Ta", 0.7864, 0.8278, 0.856], ["In", 0.4429, 0.5958, 0.802], ["O", 0.5265, 0.9011, 0.9066], ["In", 0.404, 0.7922, 0.0039], ["Ta", 0.9472, 0.0873, 0.4793], ["Ta", 0.5762, 0.1873, 0.292], ["Ta", 0.1739, 0.1607, 0.6502], ["O", 0.3504, 0.6159, 0.6326], ["In", 0.0213, 0.6312, 0.5199], ["O", 0.3133, 0.4897, 0.8766], ["O", 0.2291, 0.3669, 0.4211], ["Ta", 0.2836, 0.3159, 0.851], ["Ta", 0.4397, 0.0107, 0.5116], ["In", 0.1724, 0.8845, 0.439], ["O", 0.9196, 0.317, 0.7363], ["Ta", 0.018, 0.9206, 0.7157], ["O", 0.5671, 0.1413, 0.9325], ["O", 0.9397, 0.6993, 0.1568], ["O", 0.2858, 0.1499, 0.8304], ["O", 0.7462, 0.8004, 0.2831], ["O", 0.2359, 0.3215, 0.6799], ["O", 0.4611, 0.3212, 0.8115], ["O", 0.364, 0.2959, 0.0152], ["O", 0.3366, 0.0103, 0.3816], ["O", 0.5276, 0.6508, 0.9628], ["O", 0.852, 0.9488, 0.4481], ["O", 0.1953, 0.0533, 0.1937], ["O", 0.1236, 0.522, 0.6544], ["O", 0.7168, 0.2763, 0.3212], ["O", 0.3262, 0.8508, 0.5495], ["O", 0.4185, 0.4141, 0.5618], ["Ta", 0.5714, 0.0203, 0.8155], ["O", 0.5451, 0.8877, 0.4664], ["O", 0.939, 0.9408, 0.8843], ["O", 0.4808, 0.8771, 0.1629], ["O", 0.0557, 0.0891, 0.0232], ["O", 0.6913, 0.7309, 0.7647], ["O", 0.3507, 0.4708, 0.1862], ["O", 0.4774, 0.3386, 0.3195], ["O", 0.8932, 0.1907, 0.11], ["O", 0.5909, 0.5303, 0.735], ["O", 0.0507, 0.008, 0.3504], ["O", 0.9024, 0.7997, 0.7393], ["O", 0.1541, 0.8838, 0.808], ["O", 0.2851, 0.6858, 0.0953], ["O", 0.1311, 0.3445, 0.8954], ["O", 0.8175, 0.4845, 0.0473], ["In", 0.7998, 0.3839, 0.4437], ["In", 0.7221, 0.8123, 0.4655], ["O", 0.6497, 0.4934, 0.376], ["O", 0.6584, 0.2098, 0.7099], ["O", 0.8646, 0.5577, 0.7571], ["O", 0.9257, 0.9802, 0.1638], ["In", 0.6603, 0.8985, 0.1605], ["O", 0.0512, 0.5484, 0.9703], ["In", 0.4528, 0.7184, 0.5097], ["In", 0.9273, 0.8408, 0.2814], ["Ta", 0.0397, 0.1127, 0.2081], ["In", 0.5628, 0.3624, 0.6603], ["O", 0.9628, 0.4608, 0.4666], ["O", 0.621, 0.4262, 0.9419], ["O", 0.5349, 0.1327, 0.4467], ["O", 0.913, 0.4317, 0.2362], ["In", 0.0594, 0.373, 0.3425], ["O", 0.0679, 0.2104, 0.5379], ["O", 0.6221, 0.6819, 0.5464], ["Ta", 0.667, 0.5745, 0.0074], ["Ta", 0.9669, 0.5504, 0.1166], ["O", 0.3047, 0.0978, 0.5831]]}, "structure_after_r2scan": {"lattice_angstrom": [[11.44, -0.188, 0.145], [-0.188, 11.112, 0.338], [0.145, 0.338, 11.135]], "sites_fractional": [["In", 0.2263, 0.7289, 0.7058], ["O", 0.142, 0.2749, 0.202], ["O", 0.8336, 0.2183, 0.513], ["In", 0.7944, 0.3339, 0.1451], ["O", 0.434, 0.1339, 0.2075], ["O", 0.2115, 0.5982, 0.4495], ["O", 0.0805, 0.067, 0.7704], ["Ta", 0.3449, 0.9743, 0.1972], ["O", 0.6238, 0.2588, 0.1131], ["O", 0.112, 0.5359, 0.2062], ["O", 0.2653, 0.8363, 0.2797], ["O", 0.6176, 0.5389, 0.1734], ["O", 0.7499, 0.3975, 0.6295], ["O", 0.078, 0.9953, 0.5641], ["Ta", 0.8294, 0.2203, 0.6924], ["In", 0.0334, 0.4557, 0.8087], ["Ta", 0.5268, 0.499, 0.3134], ["O", 0.8287, 0.6474, 0.5367], ["In", 0.2648, 0.6468, 0.2692], ["Ta", 0.5279, 0.2846, 0.9734], ["O", 0.7182, 0.749, 0.0368], ["In", 0.3178, 0.2955, 0.2387], ["Ta", 0.7507, 0.5841, 0.6811], ["O", 0.4638, 0.002, 0.6858], ["O", 0.3247, 0.9523, 0.0206], ["O", 0.8181, 0.1665, 0.8647], ["O", 0.6578, 0.0421, 0.2584], ["Ta", 0.8819, 0.0685, 0.992], ["O", 0.7152, 0.9655, 0.7446], ["O", 0.4438, 0.6361, 0.3579], ["O", 0.9551, 0.203, 0.3193], ["O", 0.3642, 0.7504, 0.8177], ["In", 0.1852, 0.9949, 0.9194], ["In", 0.2414, 0.5287, 0.0379], ["O", 0.8996, 0.0672, 0.6534], ["Ta", 0.2697, 0.4645, 0.5499], ["O", 0.7381, 0.9728, 0.0072], ["O", 0.043, 0.7577, 0.3798], ["O", 0.0684, 0.7772, 0.6224], ["Ta", 0.7517, 0.8437, 0.8693], ["In", 0.4534, 0.5918, 0.7992], ["O", 0.5725, 0.8794, 0.8893], ["In", 0.418, 0.7949, 0.9898], ["Ta", 0.9498, 0.0949, 0.4699], ["Ta", 0.5848, 0.1785, 0.2907], ["Ta", 0.1643, 0.1628, 0.6484], ["O", 0.3582, 0.6034, 0.632], ["In", 0.0176, 0.626, 0.5234], ["O", 0.3067, 0.49, 0.8694], ["O", 0.2352, 0.369, 0.4155], ["Ta", 0.2831, 0.3086, 0.8614], ["Ta", 0.4223, 0.0067, 0.5121], ["In", 0.168, 0.8839, 0.4378], ["O", 0.9627, 0.3074, 0.7215], ["Ta", 0.9995, 0.9085, 0.716], ["O", 0.5453, 0.1262, 0.9301], ["O", 0.9486, 0.7246, 0.1383], ["O", 0.2765, 0.145, 0.8287], ["O", 0.7441, 0.7895, 0.3041], ["O", 0.2316, 0.3276, 0.6816], ["O", 0.4601, 0.3211, 0.8096], ["O", 0.368, 0.2967, 0.0234], ["O", 0.3266, 0.0176, 0.3761], ["O", 0.5075, 0.6263, 0.9769], ["O", 0.8551, 0.952, 0.4508], ["O", 0.2053, 0.0625, 0.1697], ["O", 0.1365, 0.5424, 0.6655], ["O", 0.7129, 0.2896, 0.3163], ["O", 0.3154, 0.8446, 0.5539], ["O", 0.4257, 0.413, 0.5349], ["Ta", 0.5763, 0.0354, 0.7925], ["O", 0.5371, 0.8929, 0.4641], ["O", 0.9116, 0.931, 0.8857], ["O", 0.4813, 0.8769, 0.1575], ["O", 0.0537, 0.075, 0.0121], ["O", 0.7098, 0.6694, 0.8396], ["O", 0.3468, 0.4835, 0.1948], ["O", 0.4825, 0.3333, 0.3078], ["O", 0.9108, 0.2144, 0.0833], ["O", 0.5904, 0.5161, 0.7155], ["O", 0.055, 0.0143, 0.339], ["O", 0.859, 0.806, 0.7279], ["O", 0.1257, 0.851, 0.8192], ["O", 0.2795, 0.6991, 0.0832], ["O", 0.1333, 0.3318, 0.9161], ["O", 0.8216, 0.5093, 0.0394], ["In", 0.8032, 0.4021, 0.4366], ["In", 0.7212, 0.8258, 0.4852], ["O", 0.6433, 0.495, 0.4222], ["O", 0.6454, 0.1878, 0.703], ["O", 0.8826, 0.5426, 0.7619], ["O", 0.9076, 0.9984, 0.1664], ["In", 0.662, 0.8836, 0.1668], ["O", 0.0611, 0.5534, 0.9697], ["In", 0.4624, 0.7222, 0.5212], ["In", 0.9212, 0.8441, 0.2808], ["Ta", 0.0489, 0.1191, 0.1903], ["In", 0.56, 0.3498, 0.6431], ["O", 0.973, 0.456, 0.4703], ["O", 0.6258, 0.4256, 0.9422], ["O", 0.5273, 0.1362, 0.4539], ["O", 0.9028, 0.4477, 0.2422], ["In", 0.0647, 0.3768, 0.3374], ["O", 0.0742, 0.2165, 0.5199], ["O", 0.6272, 0.718, 0.6084], ["Ta", 0.665, 0.5852, 0.0067], ["Ta", 0.9705, 0.569, 0.1153], ["O", 0.2954, 0.1039, 0.5828]]}, "run_times": ["r²SCAN and HSE06 on the channel in our DFT code, 2 runs (3 to 12 atoms): 8 to 30 s each on 16 vCPUs (AMD EPYC, Intel Xeon).", "melt, quench and vibrations of the glass with PET-MAD, 6 runs (108 atoms): 1,815 to 2,124 s each on 4 vCPUs (AMD EPYC).", "r²SCAN relaxation of the glass in our DFT code, 6 runs (108 atoms): 241 to 476 s each on 16 vCPUs (AMD EPYC).", "levels of the glass in our DFT code, once with HSE06 and twice with dielectric-dependent PBE0, 6 runs (108 atoms): 308 to 527 s each on 16 vCPUs (AMD EPYC, Intel Xeon).", "melt and quench of the film with PET-MAD, 16 runs (126 atoms): 1,960 to 2,379 s each on 4 vCPUs (AMD EPYC).", "relaxation of the sheet on the film with PET-MAD and D3, 16 runs (162 atoms): 306 to 633 s each on 4 vCPUs (AMD EPYC, Intel Xeon).", "r²SCAN+rVV10 relaxation of the stack in our DFT code, 16 runs (162 atoms): 56 to 187 s each on 16 vCPUs (AMD EPYC, Intel Xeon)."]}